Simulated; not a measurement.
{"formula": "ZnMn4S8", "space_group": "R-3m", "property": "magnetocrystalline anisotropy and orbital moments", "method": {"name": "r²SCAN with spin–orbit coupling, in the projected form, by second variation, summed by tetrahedra, without the spins' canting", "program": "dft", "known_error": "On 20 ferromagnetic metals in our tests, given their measured structures and orders, it had the measured easy direction for 16 and the anisotropy constant within a factor of two for 10, but another order can reverse its sign. r²SCAN has no unique form for spins that can tilt. On 60 random magnets with small cells, in the DFT code but with smearing, older PAW data and coarser k-meshes, the spin–orbit part in its multicollinear form, which we trust less, differed from the projected form's by a median of 21%, and had the other sign for 6."}, "notes": ["The anisotropy field is 2K/M, the magnetic hardness is √(K/μ₀M²), and the bound on the energy product is for a coercivity as large as that field.", "The anisotropy is for 0 K, and includes the dipolar energy. We haven't tested the orbital moments against measurements.", "The remaining notes are on the crystal's structure and ground state.", "Without a U, r²SCAN can turn an insulating sulfide or selenide with moments into a metal, as r²SCAN did GaV₄S₈ in our tests, though most such metals had no gap in HSE06 either.", "r²SCAN can give a metal moments that are too large, or that the real one lacks, and can choose the wrong order."], "caution": "The crystal's structure or ground state is in some doubt; see the notes after the results.", "values": {"anisotropy_constant_MJ_per_m3": 0.098, "anisotropy_energy_meV_per_magnetic_atom": 0.037, "easy_axis": "c", "direction_is_clear_of_the_k_point_error": true, "anisotropy_field_T": 1.2, "magnetic_hardness_parameter": 1.64, "bound_on_the_energy_product_kJ_per_m3": 9, "spin_magnetisation_T": 0.21, "orbital_moments_μB": {"spins along c": {"Mn1": 0.004, "Mn2": 0.004}, "spins along a": {"Mn1": 0.003, "Mn2": 0.003}}}, "structure": {"cell": {"a": 6.883, "c": 17.761}, "sites": [["Zn", "3a", 0, 0, 0], ["Mn", "3b", 0, 0, 0.5], ["Mn", "9d", 0.5, 0, 0.5], ["S", "6c", 0, 0, 0.2395], ["S", "18h", 0.1592, 0.8408, 0.0912]], "relaxed_in": "r²SCAN", "starting_structure": "a calculated one from the Materials Project"}, "ground_state": {"method": "r²SCAN", "program": "dft", "energy_above_hull_meV_per_atom": 67, "magnetic_order": "ferrimagnetic"}, "notes_on_the_results": {"notes": ["In the calculated order, spins are opposed in all of the Mn1–Mn2 pairs at 3.44 Å and in none of the Mn2–Mn2 pairs at 3.44 Å. An element's sites are numbered as they come in the structure. The real crystal's pattern can be another.", "Spin–orbit coupling is added to the collinear state by second variation. In r²SCAN the spin moments within atomic spheres are Mn1 −4.05, Mn2 3.05, S1 −0.11, S2 −0.09 μB.", "The easy axis is c. Spins at right angles to it, along a, cost 0.0372 meV per magnetic atom more, so K = 0.098 MJ/m³, to within about 0.004 from the k-points and how they are summed.", "In meV per magnetic atom, the energy along a less that along c is made of +0.0256 from spin–orbit coupling in second variation with smearing, +0.0029 from removing the smearing and +0.0087 from the dipolar fields between the atoms (without a sample's shape). Half the change in each element's spin–orbit energy is Zn −0.0008, Mn +0.0058, S +0.0206. That splits what two elements cause together equally between them, and would add up to the first part if second order were exact.", "Orbital moments are means over a site's atoms, projected on orthogonalised (Löwdin) atomic orbitals, in second variation, and positive where parallel to the atom's spin.", "The dipolar part is summed over the spin density of the run without spin–orbit coupling. It leaves out each atom's field on itself, taking an atom to be all the points that lie nearest to it. With touching spheres as the atoms, it would be +0.0093 meV per magnetic atom, in place of +0.0087.", "In its projected form, r²SCAN sees the spin density only along the direction that is being tested, so a tilt of the spins away from that direction has no exchange field. Symmetry lets the spins cant when they lie along some of these directions. The projected form leaves out the energy of that canting, which can exceed the whole anisotropy, and reverse its sign.", "The finest k-mesh has 1,568 points. The directions' energies are summed on it by tetrahedra, which have no smearing but converge more slowly with the k-mesh. The density, the spin and orbital moments and the elements' shares have a Gaussian smearing of 0.1 eV. The PAW data and the cutoff, of 528 eV, are the defaults of the DFT code.", "The remaining notes are on the crystal's structure and ground state.", "Another structure of this formula, one from Alexandria in space group F-43m, lies 35 meV per atom below the crystal.", "The Mn ions lie on a symmetry axis and, by a rough count from the net moment, may have their d level partly filled, and no run started from a Jahn–Teller distortion that alternates from ion to ion. So r²SCAN could have missed a gap that needs such a distortion, or an order of the orbitals or charges."]}, "run_times": {"this_property": ["r²SCAN single point (13 atoms, 196 k-points, spin-polarised): 2.1 min on 4 vCPUs (Intel Xeon).", "NumPy and SciPy, dipolar sum over the spin density: 34 s on 4 vCPUs (Intel Xeon).", "r²SCAN single point with force-theorem magnetic anisotropy, continued from the converged state (13 atoms, 196 k-points, 1,568-point k-mesh for the non-self-consistent bands, spin-polarised): 15 min on 4 vCPUs (Intel Xeon).", "Together these used 69 vCPU-minutes."]}}